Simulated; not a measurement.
{"formula": "UTc2Cu", "space_group": "P4/mmm", "property": "optical response and colour of a metal", "method": {"name": "r²SCAN", "program": "dft", "known_error": "In our tests on 21 metals, its reflectance near 633 nm missed the measured one by 4 percentage points in the median, but by 19 to 28 in copper, TiN and AuAl₂, and in an earlier test by 38 in VN."}, "notes": ["The spectrum is that of independent particles, without local fields or spin–orbit coupling. The free electrons' damping isn't calculated, but taken as 0.1 eV. The transitions between bands are smeared by 0.1 eV, and their lifetimes, which would smooth peaks and dips, are left out.", "A reflectance is a flat surface's at normal incidence, and the colour is that of its mirror reflection in daylight. They and ε are means over polarisations. The film is free-standing and has that mean ε, and the sunlight is AM1.5G. The sphere is far smaller than the wavelength, and a value for a range is a mean over photon energy.", "The lowest plasmon is taken as the first energy at which ε₁ rises through zero with an ε₂ under 2, or under 5 if that zero is sharp. The strongest peak of energy loss can lie far higher. Over 8 eV ε₁ often grazes zero, so the plasmon can be many eV wide, and another zero could have counted. Its energy hasn't been tested against measurement.", "The remaining notes are on the crystal's structure and ground state.", "DFT can miss strong correlation in the 5f bands of uranium, so the real states at the Fermi level may be quite different."], "structure": {"cell": {"a": 4.144, "c": 3.589}, "sites": [["U", "1a", 0, 0, 0], ["Tc", "2e", 0, 0.5, 0.5], ["Cu", "1c", 0.5, 0.5, 0]], "relaxed_in": "r²SCAN", "starting_structure": "a calculated one from the Open Quantum Materials Database"}, "values": {"unscreened_plasma_energy_of_free_electrons_eV": 6.03, "least_unscreened_plasma_energy_over_polarisations_eV": 5.32, "polarisation_of_plasmon_and_onset": "across c", "lowest_plasmon_eV": 14.86, "interband_onset_eV": null, "reflectance_percent": {"450 nm": 62, "550 nm": 64, "633 nm": 64, "650 nm": 65}, "permittivity_at_633_nm": {"ε1": -3.5, "ε2": 35}, "interband_ε2": {"0.5 eV": 54, "0.75 eV": 70, "1 eV": 62, "1.25 eV": 48, "1.5 eV": 47, "2 eV": 34, "3 eV": 23, "5 eV": 15}, "plasmonic_quality_−ε1/ε2_at_633_nm": 0.1, "colour_CIELAB": {"L*": 84, "a*": -1, "b*": 2, "C*": 2}, "sunlight_absorbed_by_an_opaque_piece_percent": 33, "daylight_through_a_10_nm_film_percent": 12, "width_of_hyperbolic_range_eV": 0.0, "absorption_of_a_small_sphere_in_water_um2_per_um3": {"400 to 700 nm": 9.2, "700 to 1350 nm": 3.0}, "mean_interband_ε2_from_800_to_2500_nm": 58}, "ground_state": {"method": "r²SCAN", "program": "dft", "energy_above_hull_meV_per_atom": 9, "magnetic_order": "none"}, "notes_on_the_results": {"notes": ["The free electrons' plasma energy is 6.03 eV (6.4 across c and 5.3 along c). The plasmon is given for light polarised across c, where the crystal conducts best. With the transitions between bands, the lowest plasmon lies at 14.86 eV, where that polarisation's ε₁ rises through zero and ε₂, with the free electrons' part, is 1.3.", "Up to 8 eV, the mean ε₂ of the transitions between bands has a local peak of 70 at 0.7 eV. For light polarised across c, the ε₂ of the transitions between bands is already over 1 at 0.3 eV, the lowest energy that is looked at, so no onset is given. A clear window, in which it stays under 1 just above the plasmon, is looked for only where the plasmon lies under 5 eV.", "At 633 nm, by axis, ε is −5.6 + 35i across c and 0.82 + 35i along c. Depending on the polarisation, it reflects 65% across c and 62% along c, a contrast of 3 points.", "The absorption of a small sphere of it in water has no strong, clear peak between 0.5 and 5 eV, but rises to 35 μm² per μm³ by 5 eV. The sphere's plasmon needs ε₁ near −3.5 and a small ε₂.", "From 0.55 eV to 1.02 eV, ε₁ is negative for one polarisation and positive for another, and that is the widest of several such stretches. But to count as hyperbolic it has to be larger in size than ε₂ in both, and no such range is 0.05 eV wide. Within that stretch it comes nearest at 0.78 eV, where ε is −32 + 72i across c and 23 + 83i along c.", "r²SCAN puts the filled d bands of Cu too high, so any transitions from them begin too low, in a true metal by some tenths of an eV. Correlation, which makes the electrons of a narrow f band heavier, is left out, so the real plasma energies are probably lower. r²SCAN misplaces the f levels of uranium, so the transitions from or to them are unreliable."]}, "run_times": {"this_property": ["r²SCAN single point with independent-particle optics (4 atoms, 972 k-points, 75 bands, k·p interpolation between the k-points): 34 s on 4 vCPUs (AMD EPYC)."]}}